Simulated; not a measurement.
{"formula": "Cs2HfSeS2", "space_group": "Cmcm", "property": "spin–orbit splittings at the band edges", "method": {"name": "r²SCAN with spin–orbit coupling", "program": "dft", "known_error": "In our tests on 11 semiconductors with no atom heavier than tellurium, r²SCAN's split-off energies were typically 5% under the measured ones (in Carrier and Wei, arXiv:cond-mat/0403409), while its gaps are usually too narrow, and its spin splittings have had only one test against measurement (Sakano et al., arXiv:1205.3005)."}, "notes": ["The bands, and so the gap, were made self-consistent with spin–orbit coupling, with no atom moved.", "The crystal has an inversion, which with time reversal keeps every level twofold, so no band's spins are split.", "Coordinates of k are in the reciprocal axes of the conventional cell.", "The remaining notes are on the crystal's structure and ground state.", "The gap in r²SCAN+rVV10 is typically 20 to 30% too narrow, by our tests."], "values": {"r²SCAN_gap_without_the_coupling_eV": 2.25, "r²SCAN_gap_with_the_coupling_eV": 2.24, "valence_top_at": "zone-boundary point k = (1, 0, 0)", "conduction_bottom_at": "zone-boundary point k = (1, 0, 0)", "valence_spin_splitting_meV": 0, "valence_spin_splitting_coefficient_α_eV_Å": 0, "conduction_spin_splitting_meV": 0, "conduction_spin_splitting_coefficient_α_eV_Å": 0}, "structure": {"cell": {"a": 12.585, "b": 9.428, "c": 6.8}, "sites": [["Cs", "8g", 0.1582, 0.1675, 0.25], ["Hf", "4c", 0, 0.5763, 0.25], ["Se", "4c", 0, 0.8393, 0.25], ["S", "8e", 0.3658, 0, 0]], "relaxed_in": "r²SCAN+rVV10", "starting_structure": "a guess, made by putting other elements into another crystal's structure, and relaxing or resizing it with learned potentials"}, "ground_state": {"method": "r²SCAN+rVV10", "program": "dft", "energy_above_hull_meV_per_atom": 0, "magnetic_order": "none"}, "notes_on_the_results": {"notes": ["Without the coupling, neither edge is a threefold level that lies clear of the other bands, so no split-off energy is given."]}, "run_times": {"this_property": ["r²SCAN single point, 2 runs (12 atoms): 8 s (24 k-points) and 19 s (90 k-points) on 4 vCPUs.", "r²SCAN single point with band energies (12 atoms, 24 k-points, bands at 58 k-points): 13 s on 16 vCPUs (AMD EPYC).", "r²SCAN single point with band energies (12 atoms, 24 k-points, bands at 4 k-points): 11 s on 4 vCPUs (Intel Xeon).", "r²SCAN+SOC single point with band energies (12 atoms, 24 k-points, with a search for the band edges over many further k-points): 13 s on 16 vCPUs (AMD EPYC).", "Together these used 9.5 vCPU-minutes."]}}